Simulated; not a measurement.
{"formula": "Ba2PbCeO6", "space_group": "R-3", "property": "refractive index and optical absorption", "method": {"name": "r²SCAN by independent particles, moved to HSE06's gap, without excitons, local fields, phonons or spin–orbit coupling", "program": "dft", "known_error": "In our tests on 54 crystals with direct gaps over 1.2 eV, it missed the refractive index measured below the gap by 3% on average, while Abbe numbers were about a quarter too high, and absorption near the edge was often only half the measured."}, "notes": ["If p, d or f levels of Pb form a band edge, spin–orbit coupling mixes them, which can brighten a weak or forbidden transition, though not one that parity forbids. r²SCAN misplaces the f levels of Ce, so the transitions from or to them are unreliable.", "The onsets share the error of HSE06's gap. In our three tests on gaps that end in an empty f level, HSE06 without spin–orbit coupling lay 0 to 1.1 eV above the measured optical gap.", "Coordinates of k are in the reciprocal axes of the conventional cell.", "The remaining notes are on the crystal's structure and ground state.", "The gap in r²SCAN is typically 20 to 30% too narrow, by our tests.", "With spin–orbit coupling a gap in r²SCAN is usually too narrow, so it needn't be nearer the real one than the gap without."], "caution": "Some of these results are doubtful; see the notes after them.", "structure": {"cell": {"a": 6.175, "c": 14.948}, "sites": [["Ba", "6c", 0, 0, 0.249], ["Pb", "3a", 0, 0, 0], ["Ce", "3b", 0, 0, 0.5], ["O", "18f", 0.0046, 0.447, 0.7496]], "relaxed_in": "r²SCAN", "starting_structure": "a calculated one from the Materials Project"}, "values": {"refractive_index_at_long_wavelengths": 2.12, "electronic_permittivity": 4.48, "refractive_index_at_589_nm": 2.19, "refractive_index_at_589_nm_by_polarisation": {"across c": 2.2, "along c": 2.17}, "birefringence_at_long_wavelengths": 0.029, "birefringence_at_589_nm": 0.031, "abbe_number": 21, "onset_of_direct_absorption_at_1_per_μm_eV": 3.84, "onset_above_band_gap_eV": 0.16, "onset_of_direct_absorption_at_10_per_μm_eV": 4.19, "direct_absorption_at_589_nm_per_μm": 0, "efficiency_of_an_ideal_solar_cell_0.5_μm_thick_by_direct_absorption_percent": 0.2}, "ground_state": {"method": "r²SCAN", "program": "dft", "energy_above_hull_meV_per_atom": 0, "magnetic_order": "none"}, "notes_on_the_results": {"notes": ["Every transition is moved up by 1.19 eV, which makes the least direct gap 3.69 eV, as in HSE06. That is also its band gap.", "The transition across r²SCAN's least direct gap, at the zone-boundary point k = (0, 0, 1.5), is forbidden or nearly so: its Kane energy 2|p|²/m is under 0.01 eV. No transition at that point up to 3.0 eV higher has a mean Kane energy of 1 eV.", "The polarisations' onsets lie close together: their spread, from where one reaches 1 per μm to where all do, is 0.02 eV.", "Up to 11 eV, the mean ε₂, smoothed by 0.1 eV, has peaks of 5.5 at 5.7 eV and 5.7 at 8.5 eV.", "Spin–orbit coupling, which is left out, narrows the least direct gap by 0.12 eV, and may move the onsets by as much.", "The remaining notes are on the crystal's structure and ground state.", "Learned potentials relaxed some other structures of this formula and put them higher, and DFT didn't calculate them, so one may still be lower."]}, "run_times": {"this_property": ["HSE06 single point with band energies (10 atoms, 4×4×4 k-mesh, bands at 2 k-points): 40 s on 16 vCPUs (AMD EPYC).", "r²SCAN single point with independent-particle optics (10 atoms, 5×5×5 k-mesh, 97 bands, k·p interpolation between the k-points): 35 s on 4 vCPUs (Intel Xeon).", "r²SCAN single point with independent-particle optics (10 atoms, 5×5×5 k-mesh, 1 k-point for the optics, 38 empty bands): 16 s on 4 vCPUs (Intel Xeon).", "Together these used 14 vCPU-minutes."]}}